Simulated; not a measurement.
{"material": "amorphous SiO₂/largely crystalline HfO₂ with an oxide layer of 50% Po and 50% Y, at 3.6×10¹⁴ cations/cm²", "family": "thinner and thicker dipole layers between amorphous silica and largely crystalline hafnia", "design": {"dopant": "Y", "codopant": "Po", "share": 50, "cations": 4}, "added_cations_1e14_per_cm2": {"Po": 1.81, "Y": 1.81}, "method": "Learned potentials made this structure. NEP89 quenched the two films, and PET-MAD relaxed them, and then, with every mass set to 25 u, melted the middle of the stack at 5000 K, held it at 3200 K for 4.5 ps, cooled it to 1400 K in 9 ps and then to 100 K, and relaxed it. r²SCAN at 500 eV (PAW, Γ point, dipole correction) then relaxed it for up to 12 steps, towards 0.12 eV/Å. Atoms tagged 0 stayed where the potentials put them, and those tagged 2 moved as one body. The undoped stacks' and crystalline oxides' values were calculated beforehand in the DFT code, with the same PAW files. A threshold shift is the vacuum step of a blank, which is the same stack with a layer of HfO₂, less this stack's. The blank's layer has as many cations as this one. What HSE06 adds to the blank is taken from a blank with eight. No cell was tested for whether bonds still join the silica to the hafnia.", "check_against_measurements": "At this dose the method failed its check. With La, Al and Y, mean shifts from the blank were 0.165 V off, where predicting no shift gives 0.166, though the three came out in the measured order. From the stack with no layer, which wasn't the check's zero, they were 0.05 V off. The measured values were interpolated or scaled from other doses, and the other elements and quantities are unchecked at this one. No measured shift was compared for Po. Measured with Y alone, in other stacks: −0.14 V for 0.1 nm of its oxide, and −0.22 V for 0.7 nm (Zheng et al., IEEE Transactions on Electron Devices, 2022).", "limits": "There is no silicon channel, gate metal or fixed charge, and the layer was put at the interface by hand. The potentials have no explicit long-range electrostatics. PET-MAD's energies favour large dipoles more than r²SCAN's do, so it probably exaggerates differences between layers. The slab's free faces can set its gap. The melt's height is fixed by an assumed volume for each oxide, which the added thickness mostly repeats.", "note": "This is one small glass. Its step scatters from glass to glass by 0.6 to 1.2 V, depending on the layer, so only the mean of many is a prediction. A state's shares are as the DFT code divides it among the atoms, and another division would give other shares.", "zero_of_the_shifts": "The blank only adds HfO₂ to HfO₂, which should shift nothing, yet its vacuum step lies 0.21 ± 0.05 V from that of the stack with no layer, for an unknown cause. So the zero of these shifts is unsure by about that much, and those from the blank were mostly more negative than the measured ones.", "threshold_shift_of_all_cells_V": {"mean": -0.517, "standard_error": 0.073, "cells": 127, "mean_from_the_stack_with_no_layer": -0.297}, "r2SCAN": {"vacuum_step_hafnia_less_silica_eV": -0.423, "slab_gap_eV": 2.793, "highest_filled_state_shares": {"Si": 0.0, "O": 0.96, "Hf": 0.04, "Po": 0.0, "Y": 0.0}, "lowest_empty_state_shares": {"Si": 0.03, "O": 0.48, "Hf": 0.05, "Po": 0.44, "Y": 0.0}, "threshold_shift_V": -1.121, "largest_force_left_eV_per_angstrom": 0.109, "dopants": {"Po": {"effective_coordination_number": 3.03, "oxygen_bond_angstrom": 2.017, "share_of_its_oxygens_on_Si": 0.33, "share_of_its_oxygens_on_Hf": 0.67}, "Y": {"effective_coordination_number": 5.28, "oxygen_bond_angstrom": 2.282, "share_of_its_oxygens_on_Si": 0.0, "share_of_its_oxygens_on_Hf": 1.0}}, "Si_O_Si_bridges": 44, "oxygens_on_one_Si": 8, "O_O_bonds": 0}, "structure_from_the_learned_potentials": {"cell_angstrom": [10.5, 10.5, 28.0], "elements": "Si O Si Si Si O O O O Si O O Si O O O O O Si O O Si O O Si Si O Si O Si O O O O Si O O Si O Si O O O Si Si O Si Si Si O Si O O O Si O O O O O O O O Si O O O O O Si O O O Hf Hf Hf Hf Hf Hf O Hf O Hf O O O O O Hf Hf O O O O Hf O O O Hf O O O O O Hf O O O O Hf Hf Hf Hf O O O O O O O O Hf O Hf O O O Hf O O O O Hf O O O O Hf O Hf O O Hf O Po Po O O O O O Y O Y O", "tags": "11110110001110111110001100100110001001000111100100111100011001000011011112122121111121212221122221111212121121221211221111211221112211222222122211111111111", "positions_angstrom": [[7.845, 8.506, 11.495], [8.2, 10.038, 11.865], [6.791, 6.416, 13.583], [2.163, 7.117, 9.498], [8.864, 7.868, 6.37], [9.894, 1.657, 12.266], [1.266, 5.778, 9.835], [5.533, 2.681, 6.707], [7.373, 4.471, 6.067], [2.384, 2.802, 8.923], [6.013, 5.454, 12.539], [9.427, 4.337, 10.302], [4.773, 4.8, 11.777], [10.433, 10.126, 8.598], [4.327, 9.945, 10.513], [8.927, 1.119, 9.894], [9.036, 7.782, 10.564], [3.28, 1.709, 9.705], [7.899, 7.451, 9.397], [9.747, 3.645, 5.418], [7.304, 3.575, 8.511], [9.928, 2.061, 5.798], [7.423, 7.711, 12.822], [0.218, 9.982, 11.179], [4.35, 5.27, 8.827], [6.373, 3.944, 7.218], [2.052, 8.047, 10.828], [0.784, 9.171, 7.586], [3.167, 4.187, 8.708], [2.025, 4.826, 13.125], [0.831, 4.444, 12.081], [6.188, 0.344, 5.688], [8.029, 0.079, 7.534], [1.421, 7.861, 8.271], [0.546, 4.481, 10.48], [2.064, 2.247, 7.459], [4.922, 0.519, 8.041], [5.702, 1.927, 11.947], [10.311, 8.581, 6.449], [8.949, 4.845, 6.2], [3.718, 6.763, 8.906], [8.709, 1.265, 14.758], [0.666, 8.295, 13.184], [8.458, 4.602, 9.035], [4.601, 0.766, 9.609], [1.906, 10.106, 6.903], [2.13, 1.106, 6.326], [9.442, 0.438, 11.29], [5.07, 1.144, 6.541], [5.334, 5.141, 7.558], [4.071, 9.927, 12.143], [4.505, 8.652, 13.002], [5.82, 1.564, 10.368], [7.574, 5.886, 9.423], [7.746, 10.481, 5.928], [3.649, 1.097, 5.742], [9.071, 6.394, 5.695], [5.081, 4.982, 10.225], [4.726, 3.222, 12.13], [9.815, 1.931, 7.427], [0.899, 1.515, 5.328], [4.9, 0.739, 12.71], [9.45, 4.824, 7.757], [9.256, 0.728, 8.366], [8.181, 7.773, 7.855], [7.981, 8.925, 5.488], [3.331, 5.352, 12.292], [7.079, 2.312, 12.681], [8.751, 1.072, 5.211], [1.321, 9.051, 11.918], [6.774, 8.33, 10.221], [1.086, 3.115, 9.804], [9.683, 6.803, 16.401], [7.112, 9.204, 22.36], [1.529, 4.492, 15.943], [8.862, 6.62, 21.261], [5.36, 1.368, 21.258], [0.261, 6.419, 18.258], [5.36, 6.617, 21.262], [0.661, 4.493, 18.002], [5.773, 0.164, 17.383], [3.409, 0.14, 17.748], [7.172, 7.897, 18.624], [2.459, 8.915, 15.334], [1.859, 10.498, 22.73], [8.815, 1.938, 19.25], [0.115, 5.211, 20.782], [5.724, 6.804, 14.724], [0.111, 9.206, 22.361], [1.86, 6.618, 21.266], [0.107, 10.46, 20.777], [1.847, 1.93, 19.218], [1.828, 7.163, 19.158], [3.609, 10.455, 20.774], [0.111, 3.954, 22.363], [7.112, 2.481, 20.971], [1.858, 2.804, 22.786], [5.622, 9.256, 18.768], [8.941, 0.281, 16.46], [4.192, 7.422, 16.901], [8.958, 7.031, 19.12], [8.862, 8.055, 22.788], [7.705, 9.468, 17.364], [5.36, 10.496, 22.731], [7.083, 2.914, 18.647], [0.112, 7.736, 20.971], [5.081, 3.931, 18.423], [10.457, 1.282, 17.241], [8.859, 10.497, 22.735], [3.65, 2.358, 18.323], [8.862, 1.368, 21.26], [3.611, 9.204, 22.359], [0.086, 2.685, 18.657], [1.86, 8.058, 22.789], [6.388, 4.28, 16.068], [3.763, 4.775, 16.077], [7.113, 10.454, 20.775], [3.61, 7.73, 20.973], [8.007, 5.545, 14.195], [2.194, 2.688, 16.796], [2.368, 3.588, 14.142], [4.427, 8.33, 15.014], [0.11, 2.488, 20.968], [0.789, 7.768, 15.127], [8.43, 4.158, 17.896], [7.112, 7.731, 20.972], [8.858, 5.246, 22.732], [5.216, 5.73, 17.328], [10.046, 4.036, 15.467], [7.052, 6.555, 17.141], [5.361, 2.804, 22.785], [3.607, 5.203, 20.779], [8.444, 5.246, 16.155], [4.638, 1.92, 16.447], [7.108, 5.205, 20.777], [3.61, 2.481, 20.971], [5.359, 5.246, 22.735], [3.609, 3.953, 22.362], [8.862, 2.805, 22.788], [1.858, 1.37, 21.257], [10.466, 9.535, 15.914], [5.361, 8.055, 22.786], [7.111, 3.952, 22.36], [1.86, 5.247, 22.742], [8.902, 2.848, 13.566], [4.837, 3.374, 15.05], [5.404, 9.842, 15.636], [1.555, 6.457, 16.615], [7.29, 1.546, 17.174], [2.47, 10.118, 12.398], [5.404, 1.499, 19.062], [1.852, 0.437, 16.241], [1.472, 5.9, 14.208], [3.597, 8.503, 18.777], [5.412, 6.746, 19.126]]}, "structure_after_r2SCAN": {"cell_angstrom": [10.5, 10.5, 28.0], "elements": "Si O Si Si Si O O O O Si O O Si O O O O O Si O O Si O O Si Si O Si O Si O O O O Si O O Si O Si O O O Si Si O Si Si Si O Si O O O Si O O O O O O O O Si O O O O O Si O O O Hf Hf Hf Hf Hf Hf O Hf O Hf O O O O O Hf Hf O O O O Hf O O O Hf O O O O O Hf O O O O Hf Hf Hf Hf O O O O O O O O Hf O Hf O O O Hf O O O O Hf O O O O Hf O Hf O O Hf O Po Po O O O O O Y O Y O", "tags": "11110110001110111110001100100110001001000111100100111100011001000011011112122121111121212221122221111212121121221211221111211221112211222222122211111111111", "positions_angstrom": [[7.984, 8.539, 11.491], [8.376, 10.054, 11.886], [6.932, 6.429, 13.54], [2.176, 7.123, 9.491], [8.864, 7.868, 6.37], [10.026, 1.741, 12.191], [1.262, 5.796, 9.815], [5.533, 2.681, 6.707], [7.373, 4.471, 6.067], [2.384, 2.802, 8.923], [6.088, 5.505, 12.506], [9.435, 4.345, 10.309], [4.859, 4.833, 11.737], [10.433, 10.126, 8.598], [4.422, 9.97, 10.49], [8.959, 1.135, 9.892], [9.135, 7.793, 10.528], [3.302, 1.727, 9.71], [7.953, 7.466, 9.406], [9.747, 3.645, 5.418], [7.304, 3.575, 8.511], [9.928, 2.061, 5.798], [7.569, 7.734, 12.808], [0.371, 10.06, 11.125], [4.35, 5.27, 8.827], [6.373, 3.944, 7.218], [2.126, 8.062, 10.811], [0.784, 9.171, 7.586], [3.167, 4.187, 8.708], [2.121, 4.896, 13.049], [0.862, 4.505, 12.072], [6.188, 0.344, 5.688], [8.029, 0.079, 7.534], [1.421, 7.861, 8.271], [0.558, 4.5, 10.475], [2.064, 2.247, 7.459], [4.922, 0.519, 8.041], [5.802, 1.97, 11.929], [10.311, 8.581, 6.449], [8.949, 4.845, 6.2], [3.718, 6.763, 8.906], [8.952, 1.362, 14.682], [0.756, 8.384, 13.15], [8.461, 4.605, 9.038], [4.641, 0.807, 9.606], [1.906, 10.106, 6.903], [2.13, 1.106, 6.326], [9.574, 0.485, 11.267], [5.07, 1.144, 6.541], [5.334, 5.141, 7.558], [4.206, 9.946, 12.12], [4.685, 8.673, 12.951], [5.867, 1.62, 10.341], [7.605, 5.904, 9.442], [7.746, 10.481, 5.928], [3.649, 1.097, 5.742], [9.071, 6.394, 5.695], [5.154, 4.972, 10.18], [4.833, 3.266, 12.137], [9.815, 1.931, 7.427], [0.899, 1.515, 5.328], [5.012, 0.773, 12.686], [9.45, 4.824, 7.757], [9.256, 0.728, 8.366], [8.181, 7.773, 7.855], [7.981, 8.925, 5.488], [3.392, 5.39, 12.146], [7.183, 2.363, 12.672], [8.751, 1.072, 5.211], [1.435, 9.103, 11.885], [6.876, 8.383, 10.249], [1.095, 3.129, 9.808], [9.939, 6.897, 16.306], [7.418, 9.342, 22.27], [1.775, 4.578, 15.861], [9.168, 6.758, 21.171], [5.666, 1.506, 21.169], [0.556, 6.509, 18.198], [5.666, 6.756, 21.172], [0.953, 4.578, 17.903], [6.083, 0.26, 17.292], [3.687, 0.249, 17.678], [7.466, 8.003, 18.543], [2.704, 9.003, 15.264], [2.165, 10.637, 22.64], [9.101, 2.037, 19.154], [0.421, 5.35, 20.692], [5.9, 6.818, 14.712], [0.418, 9.345, 22.271], [2.166, 6.756, 21.176], [0.414, 10.599, 20.687], [2.138, 2.052, 19.118], [2.127, 7.269, 19.065], [3.915, 10.594, 20.685], [0.417, 4.093, 22.273], [7.418, 2.619, 20.881], [2.165, 2.943, 22.696], [5.914, 9.362, 18.674], [9.228, 0.402, 16.398], [4.438, 7.534, 16.853], [9.256, 7.145, 19.027], [9.168, 8.194, 22.698], [8.004, 9.571, 17.282], [5.666, 10.635, 22.642], [7.375, 3.018, 18.569], [0.418, 7.875, 20.881], [5.338, 4.045, 18.313], [10.748, 1.416, 17.153], [9.165, 10.636, 22.646], [3.947, 2.449, 18.248], [9.168, 1.507, 21.17], [3.917, 9.342, 22.269], [0.364, 2.795, 18.599], [2.167, 8.196, 22.699], [6.649, 4.341, 15.99], [4.005, 4.892, 15.976], [7.419, 10.592, 20.685], [3.916, 7.869, 20.884], [8.163, 5.536, 14.096], [2.53, 2.777, 16.672], [2.5, 3.67, 14.047], [4.656, 8.41, 14.984], [0.416, 2.627, 20.878], [1.013, 7.865, 15.086], [8.714, 4.262, 17.801], [7.418, 7.869, 20.882], [9.164, 5.385, 22.642], [5.488, 5.857, 17.241], [10.284, 4.141, 15.352], [7.329, 6.668, 17.046], [5.667, 2.943, 22.695], [3.913, 5.342, 20.689], [8.707, 5.347, 16.065], [4.963, 2.005, 16.39], [7.414, 5.343, 20.687], [3.916, 2.62, 20.882], [5.665, 5.384, 22.645], [3.916, 4.091, 22.272], [9.168, 2.944, 22.698], [2.164, 1.508, 21.167], [10.738, 9.644, 15.87], [5.667, 8.194, 22.696], [7.417, 4.091, 22.27], [2.167, 5.386, 22.652], [9.037, 2.914, 13.474], [5.077, 3.473, 15.041], [5.672, 9.914, 15.554], [1.812, 6.551, 16.538], [7.595, 1.651, 17.089], [2.61, 10.128, 12.378], [5.719, 1.617, 18.967], [2.126, 0.537, 16.194], [1.674, 6.016, 14.126], [3.875, 8.657, 18.722], [5.718, 6.854, 19.035]]}, "run_times": ["melt and quench of 2 cells with the learned potential PET-MAD, 64 runs (155 atoms): 2,011 to 4,575 s each on 4 vCPUs (AMD EPYC, Intel Xeon).", "r²SCAN relaxation, 128 runs (155 atoms): 317 to 1,698 s each on 16 vCPUs (AMD EPYC, Intel Xeon).", "HSE06 single point, 4 runs (155 atoms): 602 to 861 s each on 16 vCPUs (AMD EPYC)."]}